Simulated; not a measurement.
{"formula": "CoNi2Ir3", "space_group": "C2/m", "property": "Mössbauer parameters", "of": {"nucleus": "193Ir"}, "method": {"name": "r²SCAN", "program": "dft", "known_error": "These runs use the DFT code's usual PAW data, as the ground state did."}, "notes": ["The hyperfine field rests on the calculated magnetic order, leaves out its orbital and dipolar parts, which can be as large, and isn't given as a value. It has hardly been tested at this nucleus, and may be several times off.", "Spin–orbit coupling is left out, which can move the gradients at and beside Ir. In our tests it moved some heavy elements' by next to nothing, and Bi's in Bi₂Se₃ by over half.", "The gradients are those of the magnetic state, whose order, uneven filling of the orbitals or slight distortion can give a site a gradient or an asymmetry that the structure's symmetry forbids.", "The remaining notes are on the crystal's structure and ground state.", "r²SCAN puts the magnetic metals Cr, Fe and Co too low in energy beside many of their compounds, so one that has been made can seem unstable, most of all where that element is among its competing phases.", "r²SCAN can give a metal moments that are too large, or that the real one lacks, and can choose the wrong order."], "structure": {"cell": {"a": 11.37, "b": 2.648, "c": 5.189, "beta": 101.39}, "sites": [["Co", "2a", 0, 0, 0], ["Ni", "4i", 0.3348, 0, 0.6679], ["Ir", "2c", 0, 0, 0.5], ["Ir", "4i", 0.333, 0, 0.1663]], "relaxed_in": "r²SCAN", "starting_structure": "a calculated one from the Alexandria database"}, "values": {"sites": {"Ir1": {"isomer_shift_mm_per_s": 0.7, "quadrupole_splitting_mm_per_s": 0.84, "Vzz_1e21_V_per_m2": 5.29, "asymmetry": 0.44, "Vzz_axis": "at 38° to its shortest bond (to Ni)", "contact_hyperfine_field_T": null}, "Ir2": {"isomer_shift_mm_per_s": 0.7, "quadrupole_splitting_mm_per_s": 0.74, "Vzz_1e21_V_per_m2": 4.73, "asymmetry": 0.32, "Vzz_axis": "at 38° to its shortest bond (to Ni)", "contact_hyperfine_field_T": null}}, "mean_isomer_shift_mm_per_s": 0.7}, "ground_state": {"method": "r²SCAN", "program": "dft", "energy_above_hull_meV_per_atom": 34, "magnetic_order": "ferromagnetic"}, "notes_on_the_results": {"notes": ["The parameters are for atoms at rest. Velocities are for the γ ray of 73 keV. The splitting has the sign of eQVzz, for the ground level's tabulated quadrupole moment Q of +751 mb (Stone, IAEA, INDC(NDS)-0833, 2021). A site's number counts its element's sites in the structure's order.", "At Ir1 the calculation gives a contact hyperfine field of −25.7 T, counted as positive along the crystal's net spin moment.", "At Ir2 the calculation gives a contact hyperfine field of −36.3 T, counted as positive along the crystal's net spin moment.", "By Löwdin's projections in the DFT code, Ir1's d orbitals hold 7.97 electrons, and dxy + dx²−y² − (dxz + dyz)/2 − dz² is −0.20, with z along the axis of Vzz; Ir2's d orbitals hold 7.97 electrons, and dxy + dx²−y² − (dxz + dyz)/2 − dz² is −0.22, with z along the axis of Vzz. These counts move charge from anions to cations, so they compare only between sites with like neighbours, and to about 0.03 electron. A positive imbalance makes Vzz more positive, but uneven p orbitals, which aren't counted, often outweigh it.", "The isomer shift is against Ir metal, from the density at the nucleus by a straight line that is fitted to the measured shifts of 7 sites. So few sites make the known error itself unsure, and five of them are complex ions, which we calculated in salts of our own choice."]}, "run_times": {"this_property": ["r²SCAN single point with electric field gradients (6 atoms, 5,616 k-points, spin-polarised): 3.5 min on 16 vCPUs (Intel Xeon).", "r²SCAN single point with electric field gradients on a coarser k-mesh as a check (6 atoms, 2,304 k-points, spin-polarised): 74 s on 16 vCPUs (Intel Xeon).", "r²SCAN single point (6 atoms, 1,280 k-points, spin-polarised): 64 s on 16 vCPUs (AMD EPYC).", "Together these used 93 vCPU-minutes."]}}